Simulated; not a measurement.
{"formula": "Ba3PaO6", "space_group": "R-3", "property": "magnetic ground state among collinear orders", "method": {"name": "r²SCAN", "program": "dft", "known_error": "On oxides and halides that come out as metals without a U in our tests, it told rightly whether a magnet has a net moment or is an antiferromagnet in 25 of 44, and gave moments to 32 of 38 that have no magnetic order. Its competing phases and elements may have used any of our builds. Put on one zero, their energies agreed within 0.13 meV per atom in nine of ten, but about one magnetic run in fifty ended in another state."}, "notes": ["The moments are spins alone, and a site's is that within a sphere whose radius is about 0.4 of its atom's shortest bond.", "A label such as Pa1 counts that element's sites, in the structure's order.", "The values with spin–orbit coupling rest on a further run, with no atom moved and the spins started along c. All the others leave it out.", "Few compounds of Pa have been made, so a missing competing phase is likelier than usual.", "The ground state's two gaps alone don't show whether spin–orbit coupling has inverted the bands.", "Without a U, r²SCAN can turn an insulating oxide or halide with moments into a metal.", "r²SCAN can give a metal moments that are too large, or that the real one lacks, and can choose the wrong order."], "caution": "Some of these results are doubtful; see the notes after them.", "values": {"magnetic_order": "ferromagnetic", "kind_of_order_is_decided_in_this_method": false, "net_moment_μB_per_formula_unit": 1.0, "magnetisation_T": 0.056, "site_moments_μB": {"Pa1": 0.07, "Pa2": 0.07, "O1": 0.14, "O2": 0.14}, "spin_polarisation_at_fermi_level_percent": -100, "whole_band_gap_of_the_insulating_spin_eV": 4.07, "with_spin_orbit": {"net_spin_moment_μB_per_formula_unit": 0.85}, "without_it_on_the_same_k_points": {"net_spin_moment_μB_per_formula_unit": 1.0}, "list_of_orders": [{"order": "parallel spins", "energy_meV_per_magnetic_atom": 0}, {"order": "no moments", "energy_meV_per_magnetic_atom": 14.5}]}, "structure": {"cell": {"a": 10.623, "c": 12.664}, "sites": [["Ba", "18f", 0.034, 0.2667, 0.215], ["Pa", "3a", 0, 0, 0], ["Pa", "3b", 0, 0, 0.5], ["O", "18f", 0.0237, 0.1678, 0.8927], ["O", "18f", 0.0269, 0.1868, 0.4123]], "relaxed_in": "r²SCAN", "starting_structure": "a calculated one from the Alexandria database"}, "ground_state": {"method": "r²SCAN", "program": "dft", "energy_above_hull_meV_per_atom": 74}, "notes_on_the_results": {"notes": ["By their coarse meshes of k-points, the list's energies can be several meV off.", "The polarisation is averaged over about 0.1 eV, and is negative since it favours the minority spin.", "The magnetic order is undecided, since a rougher run with opposed spins, which are slight within the atomic spheres, ended near or below parallel spins and wasn't followed up. The values are for the lowest of the other states.", "No state is clearly lower than this one, of those found from six collinear starts. The list's distances and energies, per O, are from rougher runs with fewer k-points, on the structure relaxed from parallel spins. With the two compared states relaxed and with the full k-points, the best other state lies 13.8 meV per O higher. One rougher run, whose opposed spins are slight within the atomic spheres, ended 1.7 meV per O above parallel spins, and isn't counted among the other states. So parallel spins may lead by less or not at all.", "It is a half-metal, with its gap in the majority spin."]}}